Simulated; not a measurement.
{"formula": "CuV2O6", "space_group": "C2/m", "property": "infrared spectrum", "method": {"name": "r²SCAN, from the harmonic vibrations at Γ and the Born charges, with those charges from Berry phases, and with the electronic permittivity in HSE06", "program": "dft", "known_error": "In our tests of r²SCAN on 200 measured infrared and Raman lines of 41 crystals, half of the frequencies were within 1.6% and nine in ten within 7%, soft ones worst, but no intensity was compared with a measurement; none of those tests was on a magnet."}, "notes": ["In our tests HSE06's electronic permittivity was 5% below the measured one in MnO, and 7 to 25% below PBEsol+U's in four oxides.", "By symmetry, the optical modes are 8Ag + 4Bg, seen in Raman spectra alone; and 4Au + 8Bu, seen in infrared spectra alone.", "Only a few kinds of bond are examined in naming a mode's motion, so it may also stretch others.", "The lines are at their harmonic, transverse frequencies. Stability away from Γ wasn't calculated. Intensities are areas, averaged over directions and for a mole of the formula as it's written. A relative one has the largest as 100, and is null where symmetry forbids the line. Brackets give the direction of the field that is absorbed. Only the main shares of the kinetic energy are given.", "The remaining notes are on the crystal's structure and ground state.", "r²SCAN can choose the wrong magnetic order, or give one to a crystal that really has none."], "caution": "The crystal's structure or ground state is in some doubt; see the notes after the results.", "values": {"infrared_active_lines": 12, "strongest_line_cm-1": 523, "its_intensity_km_per_mol": 4379, "total_intensity_km_per_mol": 11534, "highest_polar_longitudinal_frequency_cm-1": 989, "lines": [{"frequency_cm-1": 116, "symmetry": "Bg", "relative_intensity": null, "raman_active": true, "kinetic_energy": "O 60%, V 40%"}, {"frequency_cm-1": 120, "symmetry": "Au (∥ b)", "relative_intensity": 0, "raman_active": false, "kinetic_energy": "Cu 73%, V 21%"}, {"frequency_cm-1": 149, "symmetry": "Ag", "relative_intensity": null, "raman_active": true, "kinetic_energy": "V 52%, O 48%"}, {"frequency_cm-1": 150, "symmetry": "Bu (⊥ b)", "relative_intensity": 4, "raman_active": false, "kinetic_energy": "Cu 73%, O 17%"}, {"frequency_cm-1": 198, "symmetry": "Bu (⊥ b)", "relative_intensity": 6, "raman_active": false, "kinetic_energy": "O 60%, Cu 33%"}, {"frequency_cm-1": 224, "symmetry": "Ag", "relative_intensity": null, "raman_active": true, "kinetic_energy": "O 81%, V 19%"}, {"frequency_cm-1": 250, "symmetry": "Bg", "relative_intensity": null, "raman_active": true, "kinetic_energy": "O 66%, V 34%"}, {"frequency_cm-1": 282, "symmetry": "Bu (⊥ b)", "relative_intensity": 1, "raman_active": false, "kinetic_energy": "O 83%"}, {"frequency_cm-1": 287, "symmetry": "Bg", "relative_intensity": null, "raman_active": true, "kinetic_energy": "O 78%, V 22%"}, {"frequency_cm-1": 301, "symmetry": "Ag", "relative_intensity": null, "raman_active": true, "kinetic_energy": "O 83%, V 17%"}, {"frequency_cm-1": 302, "symmetry": "Au (∥ b)", "relative_intensity": 20, "raman_active": false, "kinetic_energy": "O 73%, V 24%"}, {"frequency_cm-1": 313, "symmetry": "Au (∥ b)", "relative_intensity": 0, "raman_active": false, "kinetic_energy": "O 100%"}, {"frequency_cm-1": 365, "symmetry": "Ag", "relative_intensity": null, "raman_active": true, "kinetic_energy": "O 51%, V 49%"}, {"frequency_cm-1": 383, "symmetry": "Bu (⊥ b)", "relative_intensity": 2, "raman_active": false, "kinetic_energy": "O 77%, V 21%"}, {"frequency_cm-1": 442, "symmetry": "Ag", "relative_intensity": null, "raman_active": true, "kinetic_energy": "O 87%"}, {"frequency_cm-1": 444, "symmetry": "Bu (⊥ b)", "relative_intensity": 4, "raman_active": false, "kinetic_energy": "O 64%, Cu 33%"}, {"frequency_cm-1": 523, "symmetry": "Au (∥ b)", "relative_intensity": 100, "raman_active": false, "kinetic_energy": "O 85%, V 15%", "motion": "stretches V–O"}, {"frequency_cm-1": 524, "symmetry": "Ag", "relative_intensity": null, "raman_active": true, "kinetic_energy": "O 95%"}, {"frequency_cm-1": 531, "symmetry": "Bu (⊥ b)", "relative_intensity": 19, "raman_active": false, "kinetic_energy": "O 68%, V 30%"}, {"frequency_cm-1": 736, "symmetry": "Bg", "relative_intensity": null, "raman_active": true, "kinetic_energy": "O 96%", "motion": "stretches V–O"}, {"frequency_cm-1": 799, "symmetry": "Bu (⊥ b)", "relative_intensity": 76, "raman_active": false, "kinetic_energy": "O 73%, V 27%", "motion": "stretches V–O"}, {"frequency_cm-1": 824, "symmetry": "Ag", "relative_intensity": null, "raman_active": true, "kinetic_energy": "O 73%, V 27%", "motion": "stretches V–O"}, {"frequency_cm-1": 866, "symmetry": "Bu (⊥ b)", "relative_intensity": 30, "raman_active": false, "kinetic_energy": "O 85%", "motion": "stretches V–O"}, {"frequency_cm-1": 937, "symmetry": "Ag", "relative_intensity": null, "raman_active": true, "kinetic_energy": "O 82%, V 18%", "motion": "stretches V–O"}]}, "structure": {"cell": {"a": 9.199, "b": 3.502, "c": 6.507, "beta": 109.02}, "sites": [["Cu", "2a", 0, 0, 0], ["V", "4i", 0.1986, 0, 0.6646], ["O", "4i", 0.0372, 0, 0.7337], ["O", "4i", 0.3033, 0, 0.4278], ["O", "4i", 0.3464, 0, 0.892]], "relaxed_in": "r²SCAN", "starting_structure": "a calculated one from the Open Quantum Materials Database"}, "ground_state": {"method": "r²SCAN", "program": "dft", "energy_above_hull_meV_per_atom": 8, "magnetic_order": "antiferromagnetic"}, "notes_on_the_results": {"notes": ["The Born charges, as means over directions and each element's atoms, are 2.43 for Cu, 5.23 for V and −2.15 for O. A line's dipole needn't follow from the mean Born charges, since their principal values run from 1.89 to 3.22 for Cu, from 4.04 to 6.32 for V and from −5.30 to −0.65 for O.", "The remaining notes are on the crystal's structure and ground state.", "The crystal lies 8 meV per atom above another structure of this formula, one from the Materials Project in space group P-1.", "Without a U, the gap in r²SCAN of a compound with moments on an open d shell can be several times too narrow."]}, "run_times": {"this_property": ["r²SCAN finite-difference Γ-point phonons with their ground state (18 atoms, 120 k-points, spin-polarised): 26 min on 16 vCPUs (AMD EPYC).", "r²SCAN single point with Berry-phase polarisation, 19 runs (18 atoms, 484 k-points, spin-polarised): 2.9 to 7.1 min each on 16 vCPUs (AMD EPYC), summing to 89 min.", "HSE06 single point (18 atoms, 36 k-points, spin-polarised): 36 s on 16 vCPUs (AMD EPYC).", "HSE06 DFPT permittivity and Born charges with their ground state (18 atoms, 36 k-points, spin-polarised): 16 min on 32 vCPUs (AMD EPYC).", "Together these used 39 vCPU-hours."]}}